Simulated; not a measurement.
{"formula": "Ru2Ge3", "space_group": "P-4c2", "property": "relaxed structure and ground state", "method": {"name": "OFR2", "program": "VASP 6.6.1", "in_general": "The crystal is relaxed with density functional theory in VASP, a plane-wave PAW code, using OFR2, a meta-GGA functional that takes the density's Laplacian in place of the orbitals' kinetic energy, with spin. DFT starts from a learned potential's guess (PET-MAD or PET-OMat) where that lies near the starting structure, and from the starting structure too where the guess goes far. A few collinear magnetic orders are tried wherever a moment survives, and the relaxation keeps the starting symmetry unless such an order lowers it. All this is at 0 K, for perfectly ordered crystals, without zero-point energy, spin–orbit coupling, a Hubbard U or long-range dispersion forces. VASP gives the energies, forces and stresses, and our own optimiser moves the atoms and the cell, with the stress corrected for the finite cutoff. In our tests 14 of 17 magnets with up to four atoms gave a result, for 4 to 38 core-hours each, and most larger ones hadn't after three hours on 16 CPUs. Its stress missed its energy's slope by enough to move the volumes of elemental H, Mn and Fe by 4 to 5%, and its forces on Zr were noisy by up to 0.08 eV/Å. Two elements that it doesn't take here converged in it to energies that seem too low by over 0.1 eV per atom, and a compound could do the same.", "caveats": ["In our tests this functional took one or more elements, which it isn't run on, to energies that seem too low by over 0.1 eV per atom. A compound could do the same."]}, "values": {"volume_Å3_per_atom": 15.11, "density_g_per_cm3": 9.23, "formation_energy_eV_per_atom": -0.318, "band_gap_eV": 0.43, "least_direct_gap_eV": 0.43, "magnetic_order": "none"}, "structure": {"cell": {"a": 5.716, "c": 9.247}, "sites": [["Ru", "2a", 0, 0, 0.25], ["Ru", "2d", 0.5, 0.5, 0], ["Ru", "4i", 0, 0.5, 0.1236], ["Ge", "4e", 0.3269, 0.3269, 0.25], ["Ge", "8j", 0.1513, 0.2823, 0.9145]], "relaxed_in": "OFR2", "starting_structure": "a calculated one from the Materials Project", "before_relaxation": {"space_group": "P-4c2", "cell": {"a": 5.739, "c": 9.28}, "sites": [["Ru", "2a", 0, 0, 0.25], ["Ru", "2d", 0.5, 0.5, 0], ["Ru", "4i", 0, 0.5, 0.1235], ["Ge", "4e", 0.3267, 0.3267, 0.25], ["Ge", "8j", 0.1515, 0.2824, 0.9144]]}}, "notes_on_the_results": {"notes": ["Relaxed Ru₂Ge₃: space group P-4c2, 20 atoms in the primitive cell, 15.11 Å³ per atom, 9.23 g/cm³", "Neighbours: Ru1 has 6 Ge (4 at 2.38 and 2 at 2.64 Å) and 4 Ru at 3.09 Å. Ru2 has 8 Ge (4 at 2.48 and 4 at 2.70 Å) and 4 Ru at 3.08 Å. Ru3 has 8 Ge (6 at 2.42 to 2.59 and 2 at 3.09 Å) and 4 Ru (2 at 3.08 and 2 at 3.09 Å). Ge1 has 5 Ru (2 at 2.42, 1 at 2.64 and 2 at 2.70 Å) and 3 Ge (1 at 2.80 and 2 at 2.88 Å). Ge2 has 5 Ru (4 at 2.38 to 2.59 and 1 at 3.09 Å) and 4 Ge (1 at 2.88 and 3 at 3.03 Å).", "Formation energy: −0.318 eV per atom, from hcp Ru (space group P6_3/mmc) and Ge (space group Fd-3m).", "Magnetism: no moments survive from a start with parallel spins.", "Band gap (OFR2): 0.43 eV, direct, at Γ."]}, "run_times": {"this_calculation": ["VASP, OFR2 single point (20 atoms, 16 k-points, spin-polarised, light settings): 9.7 min on 4 vCPUs (AMD EPYC).", "VASP, OFR2 single point (20 atoms, 64 k-points): 4.8 min on 16 vCPUs (AMD EPYC).", "The learned potential PET-OMat, finite-difference Hessian to precondition DFT's relaxation (20 atoms): 8 s on 4 vCPUs (Intel Xeon).", "VASP, OFR2 relaxation (20 atoms, 36 k-points, 4 steps): 7.0 min on 16 vCPUs (Intel Xeon).", "VASP, OFR2 single point with band energies (20 atoms, 64 k-points, bands at 81 k-points): 14 min on 16 vCPUs (AMD EPYC).", "Together these used 7.5 vCPU-hours."]}}